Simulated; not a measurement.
{"formula": "CsLi2Cu2Br6", "space_group": "P-1", "property": "band gap", "method": {"name": "HSE06, without phonons or spin–orbit coupling", "program": "dft", "known_error": "In our tests on 44 magnetic insulators of 3d metals, HSE06 missed the measured gap, mostly an edge of absorption, by 0.7 eV on average, and was usually too wide."}, "notes": ["The least direct gap is taken within one spin.", "HSE06's band edges were sought on its k-mesh, at points where the ground state's bands lie at or near their edges, and where its own levels pointed to a narrower gap. So a place that symmetry doesn't fix is usually taken from those bands, and is only rough.", "Coordinates of k are in the reciprocal axes of the conventional cell.", "The remaining notes are on the crystal's structure and ground state.", "r²SCAN binds monovalent Cu in halides too weakly against divalent Cu and the metal, by 0.3 to 0.5 eV for each Cu atom in our tests against measurement. So it makes the real CuCl, CuBr and CuI unstable, and halides with less Cu too stable.", "Without a U, r²SCAN+rVV10 can turn an insulating oxide or halide with moments into a metal.", "r²SCAN+rVV10 can give a metal moments that are too large, or that the real one lacks, and can choose the wrong order."], "caution": "The crystal's structure or ground state is in some doubt; see the notes after the results.", "structure": {"cell": {"a": 7.091, "b": 5.779, "c": 7.828, "alpha": 90.46, "beta": 88.28, "gamma": 114.48}, "sites": [["Cs", "1a", 0, 0, 0], ["Li", "2i", 0.2833, 0.6858, 0.56], ["Cu", "2i", 0.4455, 0.626, 0.1784], ["Br", "2i", 0.1001, 0.5629, 0.2739], ["Br", "2i", 0.3296, 0.1673, 0.5913], ["Br", "2i", 0.4591, 0.727, 0.8757]], "relaxed_in": "r²SCAN+rVV10", "starting_structure": "a calculated one from the Alexandria database"}, "values": {"band_gap_eV": 0.32, "gap_type": "indirect", "valence_top_at": "near k = (−0.42, 0.47, 0.17)", "conduction_bottom_at": "zone-boundary point k = (0.5, 0, 0)", "least_direct_gap_eV": 0.67, "least_direct_gap_at": "zone-boundary point k = (0, 0, 0.5)", "sizes_of_the_largest_moments_within_atomic_spheres_μB": {"Cu": 0.31}}, "ground_state": {"method": "r²SCAN+rVV10", "program": "dft", "energy_above_hull_meV_per_atom": 35, "band_gap_eV": 0.0, "magnetic_order": "ferromagnetic", "kind_of_order_is_decided_in_this_method": false}, "notes_on_the_results": {"notes": ["Both edges belong to the minority spin.", "The remaining notes are on the crystal's structure and ground state.", "The crystal's relaxation moved far from the starting structure.", "The magnetic order is undecided, since the lowest states are too close to rank with confidence.", "The ground state's Fermi level lies about 0.3 eV below a gap of about 3.3 eV, with 1 hole between them for every 11 atoms."]}, "run_times": {"this_property": ["HSE06 single point with band energies, 2 runs (11 atoms, 48 k-points, spin-polarised): 74 s (bands at 8 k-points) and 84 s (bands at 14 k-points) on 16 vCPUs (Intel Xeon).", "PBEsol+U single point (11 atoms, 12 k-points, spin-polarised): 11 s on 4 vCPUs (Intel Xeon).", "HSE06 single point (11 atoms, 48 k-points, spin-polarised): 21 s on 16 vCPUs (AMD EPYC).", "Together these used 48 vCPU-minutes."]}}